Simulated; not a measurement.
{"formula": "LaTi11O20", "space_group": "P-1", "property": "effective masses", "method": {"name": "r²SCAN+U without spin–orbit coupling or phonons, as the bare bands' conductivity masses, averaged over each edge's carriers at 300 K", "program": "The DFT code and BoltzTraP2 26.3.1"}, "notes": ["A carrier's mass is the harmonic mean over directions.", "The distance to the next band is the least at one k-point, among the states within 0.1 eV of the edge.", "The moments are held in their order, which a real crystal may have lost at 300 K. Another order, even of nearly the same energy, can halve or double a heavy mass.", "Values are capped at 50 mₑ. A heavier mass is only rough, and the interpolation's noise can make it far too light.", "The calculated cell is nearly 2 copies of a smaller one. That folds the bands, so the next band can be the same one, brought from another wavevector.", "These masses can depend strongly on the U, and with the same U two codes differed by a quarter in one of our tests. Real carriers in such a crystal may hop as small polarons, which are left out.", "The remaining notes are on the crystal's structure and ground state.", "r²SCAN+U can choose the wrong magnetic order, or give one to a crystal that really has none.", "A U can give moments to a compound with one d electron that really has none, as it does the metal SrVO₃, and VO₂, whose ions really pair."], "caution": "Some of these results are doubtful; see the notes after them.", "structure": {"cell": {"a": 7.12, "b": 7.764, "c": 13.318, "alpha": 89.6, "beta": 92.59, "gamma": 104.5}, "sites": [["La", "2i", 0.0493, 0.1732, 0.2281], ["Ti", "2i", 0.1343, 0.3597, 0.7137], ["Ti", "2i", 0.1727, 0.5682, 0.0723], ["Ti", "2i", 0.1912, 0.2896, 0.9215], ["Ti", "2i", 0.1859, 0.4298, 0.4842], ["Ti", "2i", 0.1885, 0.0671, 0.5691], ["Ti", "2i", 0.1909, 0.9258, 1.0005], ["Ti", "2i", 0.1925, 0.8036, 0.4119], ["Ti", "2i", 0.467, 0.5663, 0.2892], ["Ti", "2i", 0.4805, 0.7867, 0.6306], ["Ti", "2i", 0.486, 0.71, 0.871], ["Ti", "2i", 0.4947, 0.0785, 0.7933], ["O", "2i", -0.0088, 0.5971, 0.1719], ["O", "2i", -0.0049, 0.1053, 0.6752], ["O", "2i", -0.0005, 0.1693, 0.4807], ["O", "2i", -0.002, 0.6831, 0.9687], ["O", "2i", 0.0084, 0.5559, 0.4014], ["O", "2i", 0.0235, 0.0429, 0.9039], ["O", "2i", 0.316, 0.3624, 0.3716], ["O", "2i", 0.3235, 0.9488, 0.6685], ["O", "2i", 0.3222, 0.3309, 0.6027], ["O", "2i", 0.3253, 0.8827, 0.8702], ["O", "2i", 0.3268, 0.6849, 0.5198], ["O", "2i", 0.326, 0.4382, 0.1702], ["O", "2i", 0.3272, 0.5361, 0.9536], ["O", "2i", 0.3396, 0.823, 0.0984], ["O", "2i", 0.3377, 0.179, 0.0283], ["O", "2i", 0.3381, 0.2532, 0.7975], ["O", "2i", 0.3394, 0.0405, 0.4449], ["O", "2i", 0.3465, 0.7672, 0.3064], ["O", "2i", 0.3525, 0.6033, 0.7318], ["O", "2i", 0.3699, 0.1122, 0.2331]], "relaxed_in": "r²SCAN+U (U = 1.4 eV on Ti)", "starting_structure": "a guess, made by putting other elements into another crystal's structure, and relaxing or resizing it with learned potentials"}, "values": {"electron_mass_mₑ": 24, "electron_masses_by_direction_mₑ": {"at 2° from [110]": 11, "at 7° from [1−10]": 40, "normal to the ab plane": "over 50"}, "electron_density_of_states_mass_mₑ": 11, "effective_density_of_conduction_states_at_300_K_per_cm3": 8.7e+20, "distance_to_the_next_conduction_band_of_its_spin_eV": 0.05, "hole_mass_mₑ": 23, "hole_masses_by_direction_mₑ": {"at 7° from [101]": 14, "at 18° from the normal to the ac plane": 22, "at 26° from a": "over 50"}, "hole_density_of_states_mass_mₑ": 9.5, "effective_density_of_valence_states_at_300_K_per_cm3": 7.3e+20, "distance_to_the_next_valence_band_of_its_spin_eV": 0.0}, "ground_state": {"method": "r²SCAN+U", "program": "dft", "energy_above_hull_meV_per_atom": 15, "magnetic_order": "antiferromagnetic"}, "notes_on_the_results": {"notes": ["Electrons: 11.4 mₑ at 2° from [110], 40.2 at 7° from [1−10] and 87 normal to the ab plane, with a harmonic mean of 24.2. Their density-of-states mass, with all bands and valleys, is 10.6 mₑ. At the edge's own wavevector, the next band of its spin lies 0.19 eV higher. Among the states within 0.1 eV of the edge, that vertical distance falls to about 0.05 eV.", "Holes: 13.6 mₑ at 7° from [101], 22.0 at 18° from the normal to the ac plane and 76 at 26° from a, with a harmonic mean of 22.7. Their density-of-states mass, with all bands and valleys, is 9.49 mₑ. At the edge's own wavevector, the next band of its spin lies 0.12 eV lower. Among the states within 0.1 eV of the edge, that vertical distance falls to zero.", "The gap of these bands, 0.70 eV, is well under HSE06's, 1.29, but HSE06 can overstate the gaps of such compounds, so either may be the nearer."], "on_the_method": {"known_error": "We have no test on magnets or on bands as narrow as its electrons' and holes', whose masses depend strongly on the functional and the U, and whose real carriers often hop as small polarons."}}, "run_times": {"this_property": ["r²SCAN+U single point with band energies, 4 runs (64 atoms, 64 k-points, spin-polarised): from 4.9 min (bands at 42 k-points) to 19 min (bands at 320 k-points) on 16 vCPUs (AMD EPYC), summing to 50 min.", "BoltzTraP2, band interpolation and Boltzmann transport (64 atoms, 36 bands, 163 irreducible k-points): 6 s on 4 vCPUs (Intel Xeon).", "Together these used 13 vCPU-hours."]}}